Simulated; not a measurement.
{"material": "Cu(001) on SiO₂(001) (α-cristobalite structure)", "family": "metal films on oxides and halides", "design": {"metal": "Cu(001)", "substrate": "cristobalite-SiO2(001)"}, "interface": "Cu(001) on SiO₂(001) (α-cristobalite structure)", "metal_structure": "fcc", "model": "A clean film on a clean face, at 0 K. It is strained to a common cell with at least six of its atoms to a layer, and never to a smaller one or a multiple of that, even where the two lattices match, so it usually meets the face at many different sites. The work of adhesion is the work to part them, or twice the metal's surface energy if that is less. The contact angle follows from it by the Young–Dupré equation.", "method": "r²SCAN+rVV10 with PAW at 450 eV, in the DFT code. The learned potential PET-MAD searched for the face's reconstruction and the film's placing, and DFT relaxed the lowest that it found, with the ceramic's lower half held and the film's outer layers rigid. There is no dipole correction. The ceramic's surface energy is that of the lowest reconstruction that PET-MAD found in short searches of the face's smallest cell and of larger ones, by r²SCAN+rVV10, with its own PAW datasets and a smooth cutoff centred on 540 eV. It was relaxed on the slab's top, and the underside's share was taken off, so that the value is for a slab with it on both faces. A longer search might lower it. Each material's crystal, the ceramic's surface energy, the metal's and an insulator's band edges were calculated once beforehand, and aren't among this design's timed runs. The crystals and edges are from the DFT code, and a surface energy whose method isn't given above is from the DFT code.", "check_against_measurements": {"summary": "The work of adhesion was compared with published wetting, mostly read at second hand (Harding 1970, Ogino 1973, Li 1992, Gladkikh 2015, and others). Nearly all is of liquid drops, whose works were divided by 0.78, the median ratio of the liquids' measured tensions to the calculated surface energies. On 46 pairs, changes were 0.73 J/m² off, against 0.84 for predicting none, but changes of substrate alone were no better than predicting none, and Fe, Co and Ni on silica came out about 1 J/m² too low. So the least change is supported only for a change of metal. A single contact angle, fitted to all pairs, does better, at 0.60. Pairs that reacted in the laboratory were left out, though some are allowed here, such as Ti on MgO. The angle was not scored, and the height and the barrier are unchecked. Three pairs that were found later, on Y₂O₃ and BaTiO₃, were missed by 0.4 to 0.6 J/m², and leave those figures nearly as they are. Only 16 of the listed crystals were compared, so the rest are unchecked, as are films of Sb, Bi and compounds.", "properties": {"work of adhesion": {"bar": "missed, with an error in a change of 0.73 J/m² where at most 0.45 was allowed, and 73% of signs right where 80% were needed", "least_change_taken_as_resolved": "0.8 J/m²"}}, "failed": {"a work of adhesion's change between two substrates": "an error in a change of 0.68 J/m², against a bar of 0.45 and 0.60 for predicting no change"}}, "caution": "Some of these results are doubtful; see the notes after them.", "work_of_adhesion_J_per_m2": null, "work_to_part_J_per_m2": null, "work_to_part_before_sides_relax_J_per_m2": null, "work_to_part_by_PET_MAD_J_per_m2": null, "given_back_as_sides_relax_J_per_m2": null, "contact_angle_degrees": null, "metal_surface_energy_J_per_m2": 2.02, "ceramic_surface_energy_mean_of_both_faces_J_per_m2": 0.92, "first_layer_above_highest_ceramic_atom_angstrom": 0.92, "first_layer_to_nearest_ceramic_atom": {"Cu–O": {"least_angstrom": 1.92, "mean_angstrom": 2.45, "film_atoms": 18, "film_atoms_near_the_least": 10, "near_means_within_angstrom": 0.35}, "Cu–Si": {"least_angstrom": 2.29, "mean_angstrom": 2.87, "film_atoms": 18, "film_atoms_near_the_least": 6, "near_means_within_angstrom": 0.35}}, "in_the_top_angstrom_of_a_cell_of_the_bare_face": "2 O and 1 Si, for the reconstruction under the film", "area_angstrom2": 119.9, "film_principal_strains": [0.025, 0.025], "angle_as_laid_between_film_shortest_in_plane_bond_and_face_shortest_repeat_degrees": 18.4, "k_mesh": [3, 3, 1], "electron_barrier_with_HSE06_edges_eV": 3.44, "ceramic_HSE06_gap_on_its_mesh_eV": 7.63, "barrier_range_over_the_middle_atoms_eV": 0.38, "barrier_definition": "The bulk's HSE06 conduction edge, lined up on the electrostatic potential at the slab's middle atoms, less the slab's r²SCAN+rVV10 Fermi level. The range is the span of those atoms' line-ups. That span is between single sites of a thin, relaxed slab, and isn't the mean's error. In 173 test designs the innermost atoms alone moved the mean by at most about 0.25 eV.", "bulk_HSE06_and_r2SCAN_edges_seconds_on_16_CPUs": 22, "crystals": ["SiO₂ is indexed in P41212, with a = 4.897 Å, c = 6.746 Å, as DFT relaxed it. It started from the Crystallography Open Database's entry 9009686, which PET-MAD relaxed first."], "structure_relaxed_by_PET_MAD": {"cell_angstrom": [[4.897, 9.794, 0.0], [-9.794, 4.897, 0.0], [0.0, 0.0, 30.679]], "elements": ["O", "O", "O", "O", "O", "Si", "Si", "Si", "Si", "Si", "O", "O", "O", "O", "O", "O", "O", "O", "O", "O", "Si", "Si", "Si", "Si", "Si", "O", "O", "O", "O", "O", "O", "O", "O", "O", "O", "Si", "Si", "Si", "Si", "Si", "O", "O", "O", "O", "O", "O", "O", "O", "O", "O", "Si", "Si", "Si", "Si", "Si", "O", "O", "O", "O", "O", "O", "O", "O", "O", "O", "Si", "Si", "Si", "Si", "Si", "O", "O", "O", "O", "O", "O", "O", "O", "O", "O", "Si", "Si", "Si", "Si", "Si", "O", "O", "O", "O", "O", "O", "O", "O", "O", "O", "Si", "Si", "Si", "Si", "Si", "O", "O", "O", "O", "O", "O", "O", "O", "O", "O", "Si", "Si", "Si", "Si", "Si", "O", "O", "O", "O", "O", "Cu", "Cu", "Cu", "Cu", "Cu", "Cu", "Cu", "Cu", "Cu", "Cu", "Cu", "Cu", "Cu", "Cu", "Cu", "Cu", "Cu", "Cu", "Cu", "Cu", "Cu", "Cu", "Cu", "Cu", "Cu", "Cu", "Cu", "Cu", "Cu", "Cu", "Cu", "Cu", "Cu", "Cu", "Cu", "Cu", "Cu", "Cu", "Cu", "Cu", "Cu", "Cu", "Cu", "Cu", "Cu", "Cu", "Cu", "Cu", "Cu", "Cu", "Cu", "Cu", "Cu", "Cu", "Cu", "Cu", "Cu", "Cu", "Cu", "Cu", "Cu", "Cu", "Cu", "Cu", "Cu", "Cu", "Cu", "Cu", "Cu", "Cu", "Cu", "Cu"], "positions_angstrom": [[-3.75, 6.499, 5.5], [-3.75, 11.396, 5.5], [-8.647, 6.499, 5.5], [1.147, 6.499, 5.5], [1.147, 11.396, 5.5], [-3.356, 7.783, 6.191], [-3.356, 12.68, 6.191], [-8.253, 7.783, 6.191], [1.541, 7.783, 6.191], [-3.356, 2.886, 6.191], [-1.885, 8.407, 6.319], [-6.782, 3.51, 6.319], [-6.782, 8.407, 6.319], [3.012, 8.407, 6.319], [-1.885, 3.51, 6.319], [-4.295, 8.673, 7.143], [-4.295, 13.57, 7.143], [0.602, 3.776, 7.143], [0.602, 8.673, 7.143], [-4.295, 3.776, 7.143], [-0.948, 8.866, 7.555], [-5.844, 3.969, 7.555], [-5.844, 8.866, 7.555], [3.949, 8.866, 7.555], [-0.948, 3.969, 7.555], [-1.179, 5.502, 7.981], [-1.179, 10.399, 7.981], [-6.076, 5.502, 7.981], [-6.076, 10.399, 7.981], [-1.179, 0.605, 7.981], [-1.294, 7.955, 8.854], [-1.294, 12.852, 8.854], [-6.191, 7.955, 8.854], [3.603, 7.955, 8.854], [-1.294, 3.058, 8.854], [-1.528, 6.412, 9.265], [-1.528, 11.31, 9.265], [-6.425, 6.412, 9.265], [-6.425, 11.31, 9.265], [-1.528, 1.516, 9.265], [-3.078, 6.21, 9.672], [-3.078, 11.106, 9.672], [-7.975, 6.21, 9.672], [1.819, 6.21, 9.672], [1.819, 11.106, 9.672], [-0.628, 6.034, 10.552], [-0.628, 10.931, 10.552], [-5.525, 6.034, 10.552], [-5.525, 10.931, 10.552], [-0.628, 1.137, 10.552], [-3.978, 5.818, 10.955], [-3.978, 10.715, 10.955], [-8.875, 5.818, 10.955], [0.919, 5.818, 10.955], [0.919, 10.715, 10.955], [-3.75, 9.169, 11.356], [-3.75, 14.066, 11.356], [1.147, 4.272, 11.356], [1.147, 9.169, 11.356], [-3.75, 4.272, 11.356], [-3.619, 6.73, 12.241], [-3.598, 11.638, 12.239], [-8.557, 6.716, 12.261], [1.303, 6.701, 12.238], [-3.595, 1.83, 12.234], [-3.418, 8.273, 12.678], [-3.424, 13.184, 12.691], [1.501, 3.367, 12.627], [1.502, 8.249, 12.623], [-3.368, 3.372, 12.652], [-1.9, 8.465, 13.202], [-6.825, 3.645, 13.257], [-6.73, 8.434, 12.97], [3.046, 8.546, 12.949], [-1.84, 3.566, 13.15], [-4.362, 8.637, 13.946], [-4.393, 13.529, 13.949], [0.64, 3.858, 13.898], [0.608, 8.531, 13.931], [-4.295, 3.76, 13.905], [-0.902, 8.764, 14.438], [-5.788, 3.95, 14.463], [-5.923, 8.844, 14.298], [3.844, 8.881, 14.3], [-0.888, 3.956, 14.4], [-1.255, 5.444, 14.91], [-1.011, 10.314, 14.867], [-5.917, 5.469, 14.998], [-6.221, 10.383, 14.676], [-1.322, 0.61, 14.759], [-1.201, 7.868, 15.761], [-1.077, 12.775, 15.746], [-6.418, 7.957, 15.556], [3.296, 7.943, 15.494], [-0.999, 3.003, 15.695], [-1.506, 6.348, 16.22], [-1.283, 11.231, 16.154], [-6.465, 6.462, 16.142], [-6.546, 11.303, 15.958], [-1.447, 1.515, 16.092], [-3.038, 6.26, 16.743], [-2.83, 11.036, 16.58], [-7.928, 5.999, 16.609], [1.84, 6.02, 16.633], [1.945, 11.449, 16.664], [-0.573, 5.847, 17.47], [-0.376, 10.773, 17.429], [-5.558, 6.478, 17.501], [-5.395, 11.113, 17.08], [-0.578, 0.856, 17.29], [-4.058, 6.026, 17.987], [-3.974, 11.802, 17.399], [-8.882, 5.177, 17.64], [0.988, 5.532, 17.928], [1.186, 10.843, 17.965], [-3.78, 11.508, 18.994], [-3.942, 13.399, 17.144], [1.221, 3.969, 18.318], [1.856, 9.423, 18.385], [-4.168, 4.465, 18.433], [4.28, 15.604, 19.92], [5.005, 12.99, 19.773], [1.031, 17.124, 19.944], [1.927, 14.702, 19.959], [2.512, 12.189, 19.878], [3.425, 9.766, 19.736], [-2.279, 18.775, 19.799], [-1.472, 16.316, 19.794], [-0.607, 13.823, 19.844], [0.193, 11.434, 20.04], [0.864, 8.82, 19.917], [6.678, 16.304, 19.935], [-3.886, 15.461, 19.894], [-3.05, 13.175, 19.975], [-2.224, 10.589, 19.974], [3.359, 17.949, 19.994], [-5.564, 12.196, 20.001], [0.17, 19.527, 19.944], [5.062, 17.135, 21.682], [5.873, 14.65, 21.652], [1.775, 18.763, 21.676], [2.63, 16.282, 21.678], [3.478, 13.834, 21.591], [4.242, 11.424, 21.553], [-1.487, 20.352, 21.634], [-0.699, 17.938, 21.571], [0.154, 15.508, 21.647], [1.008, 13.072, 21.689], [1.834, 10.562, 21.654], [2.632, 8.148, 21.625], [-3.104, 17.126, 21.599], [-2.228, 14.715, 21.622], [-1.452, 12.278, 21.652], [-0.658, 9.776, 21.646], [-4.776, 13.907, 21.639], [-3.91, 11.431, 21.744], [4.249, 15.499, 23.398], [5.065, 13.05, 23.398], [0.984, 17.131, 23.398], [1.8, 14.683, 23.398], [2.617, 12.234, 23.398], [3.433, 9.786, 23.398], [-2.28, 18.764, 23.398], [-1.464, 16.315, 23.398], [-0.648, 13.867, 23.398], [0.168, 11.418, 23.398], [0.984, 8.97, 23.398], [6.697, 16.315, 23.398], [-3.913, 15.499, 23.398], [-3.096, 13.05, 23.398], [-2.28, 10.602, 23.398], [3.433, 17.947, 23.398], [-5.545, 12.234, 23.398], [0.168, 19.58, 23.398], [5.065, 17.131, 25.179], [5.881, 14.683, 25.179], [1.8, 18.764, 25.179], [2.617, 16.315, 25.179], [3.433, 13.867, 25.179], [4.249, 11.418, 25.179], [-1.464, 20.396, 25.179], [-0.648, 17.947, 25.179], [0.168, 15.499, 25.179], [0.984, 13.05, 25.179], [1.8, 10.602, 25.179], [2.617, 8.153, 25.179], [-3.096, 17.131, 25.179], [-2.28, 14.683, 25.179], [-1.464, 12.234, 25.179], [-0.648, 9.786, 25.179], [-4.729, 13.867, 25.179], [-3.913, 11.418, 25.179]]}, "structure_relaxed_by_DFT": {"cell_angstrom": [[4.897, 9.794, 0.0], [-9.794, 4.897, 0.0], [0.0, 0.0, 30.679]], "elements": ["O", "O", "O", "O", "O", "Si", "Si", "Si", "Si", "Si", "O", "O", "O", "O", "O", "O", "O", "O", "O", "O", "Si", "Si", "Si", "Si", "Si", "O", "O", "O", "O", "O", "O", "O", "O", "O", "O", "Si", "Si", "Si", "Si", "Si", "O", "O", "O", "O", "O", "O", "O", "O", "O", "O", "Si", "Si", "Si", "Si", "Si", "O", "O", "O", "O", "O", "O", "O", "O", "O", "O", "Si", "Si", "Si", "Si", "Si", "O", "O", "O", "O", "O", "O", "O", "O", "O", "O", "Si", "Si", "Si", "Si", "Si", "O", "O", "O", "O", "O", "O", "O", "O", "O", "O", "Si", "Si", "Si", "Si", "Si", "O", "O", "O", "O", "O", "O", "O", "O", "O", "O", "Si", "Si", "Si", "Si", "Si", "O", "O", "O", "O", "O", "Cu", "Cu", "Cu", "Cu", "Cu", "Cu", "Cu", "Cu", "Cu", "Cu", "Cu", "Cu", "Cu", "Cu", "Cu", "Cu", "Cu", "Cu", "Cu", "Cu", "Cu", "Cu", "Cu", "Cu", "Cu", "Cu", "Cu", "Cu", "Cu", "Cu", "Cu", "Cu", "Cu", "Cu", "Cu", "Cu", "Cu", "Cu", "Cu", "Cu", "Cu", "Cu", "Cu", "Cu", "Cu", "Cu", "Cu", "Cu", "Cu", "Cu", "Cu", "Cu", "Cu", "Cu", "Cu", "Cu", "Cu", "Cu", "Cu", "Cu", "Cu", "Cu", "Cu", "Cu", "Cu", "Cu", "Cu", "Cu", "Cu", "Cu", "Cu", "Cu"], "positions_angstrom": [[-3.75, 6.499, 5.5], [-3.75, 11.396, 5.5], [-8.647, 6.499, 5.5], [1.147, 6.499, 5.5], [1.147, 11.396, 5.5], [-3.356, 7.783, 6.191], [-3.356, 12.68, 6.191], [-8.253, 7.783, 6.191], [1.541, 7.783, 6.191], [-3.356, 2.886, 6.191], [-1.885, 8.407, 6.319], [-6.782, 3.51, 6.319], [-6.782, 8.407, 6.319], [3.012, 8.407, 6.319], [-1.885, 3.51, 6.319], [-4.295, 8.673, 7.143], [-4.295, 13.57, 7.143], [0.602, 3.776, 7.143], [0.602, 8.673, 7.143], [-4.295, 3.776, 7.143], [-0.948, 8.866, 7.555], [-5.844, 3.969, 7.555], [-5.844, 8.866, 7.555], [3.949, 8.866, 7.555], [-0.948, 3.969, 7.555], [-1.179, 5.502, 7.981], [-1.179, 10.399, 7.981], [-6.076, 5.502, 7.981], [-6.076, 10.399, 7.981], [-1.179, 0.605, 7.981], [-1.294, 7.955, 8.854], [-1.294, 12.852, 8.854], [-6.191, 7.955, 8.854], [3.603, 7.955, 8.854], [-1.294, 3.058, 8.854], [-1.528, 6.412, 9.265], [-1.528, 11.31, 9.265], [-6.425, 6.412, 9.265], [-6.425, 11.31, 9.265], [-1.528, 1.516, 9.265], [-3.078, 6.21, 9.672], [-3.078, 11.106, 9.672], [-7.975, 6.21, 9.672], [1.819, 6.21, 9.672], [1.819, 11.106, 9.672], [-0.628, 6.034, 10.552], [-0.628, 10.931, 10.552], [-5.525, 6.034, 10.552], [-5.525, 10.931, 10.552], [-0.628, 1.137, 10.552], [-3.978, 5.818, 10.955], [-3.978, 10.715, 10.955], [-8.875, 5.818, 10.955], [0.919, 5.818, 10.955], [0.919, 10.715, 10.955], [-3.75, 9.169, 11.356], [-3.75, 14.066, 11.356], [1.147, 4.272, 11.356], [1.147, 9.169, 11.356], [-3.75, 4.272, 11.356], [-3.611, 6.732, 12.236], [-3.597, 11.636, 12.235], [-8.55, 6.719, 12.256], [1.298, 6.704, 12.236], [-3.587, 1.831, 12.229], [-3.404, 8.273, 12.677], [-3.416, 13.18, 12.689], [1.513, 3.37, 12.628], [1.51, 8.25, 12.624], [-3.356, 3.373, 12.651], [-1.878, 8.467, 13.174], [-6.805, 3.628, 13.224], [-6.713, 8.438, 12.95], [3.062, 8.526, 12.928], [-1.82, 3.576, 13.116], [-4.346, 8.644, 13.941], [-4.383, 13.533, 13.942], [0.653, 3.865, 13.895], [0.622, 8.553, 13.929], [-4.28, 3.762, 13.902], [-0.897, 8.778, 14.427], [-5.783, 3.956, 14.442], [-5.911, 8.852, 14.286], [3.848, 8.881, 14.286], [-0.884, 3.972, 14.382], [-1.252, 5.463, 14.873], [-1.024, 10.332, 14.833], [-5.937, 5.485, 14.928], [-6.204, 10.398, 14.644], [-1.326, 0.616, 14.711], [-1.207, 7.879, 15.737], [-1.084, 12.79, 15.726], [-6.415, 7.965, 15.532], [3.288, 7.946, 15.474], [-1.027, 3.009, 15.66], [-1.511, 6.353, 16.201], [-1.286, 11.242, 16.134], [-6.477, 6.458, 16.1], [-6.548, 11.302, 15.939], [-1.464, 1.514, 16.054], [-3.044, 6.255, 16.707], [-2.837, 11.058, 16.548], [-7.95, 6.005, 16.536], [1.842, 5.995, 16.593], [1.924, 11.429, 16.606], [-0.564, 5.861, 17.432], [-0.381, 10.784, 17.397], [-5.571, 6.432, 17.442], [-5.391, 11.122, 17.052], [-0.585, 0.874, 17.242], [-4.062, 6.054, 17.976], [-3.977, 11.825, 17.373], [-8.886, 5.2, 17.614], [0.996, 5.55, 17.925], [1.19, 10.866, 17.953], [-3.78, 11.533, 18.968], [-3.958, 13.416, 17.104], [1.209, 3.968, 18.289], [1.848, 9.426, 18.343], [-4.149, 4.479, 18.418], [4.28, 15.609, 19.928], [4.991, 13.02, 19.74], [1.039, 17.144, 19.894], [1.942, 14.702, 19.941], [2.506, 12.193, 19.835], [3.398, 9.74, 19.722], [-2.281, 18.774, 19.767], [-1.458, 16.322, 19.811], [-0.595, 13.851, 19.813], [0.192, 11.448, 20.012], [0.859, 8.857, 19.891], [6.682, 16.323, 19.899], [-3.872, 15.452, 19.853], [-3.015, 13.152, 19.963], [-2.223, 10.585, 19.956], [3.37, 17.957, 19.979], [-5.564, 12.209, 19.974], [0.169, 19.537, 19.926], [5.07, 17.147, 21.653], [5.881, 14.649, 21.613], [1.778, 18.768, 21.642], [2.63, 16.291, 21.647], [3.478, 13.827, 21.562], [4.242, 11.422, 21.51], [-1.485, 20.36, 21.595], [-0.693, 17.944, 21.542], [0.161, 15.508, 21.612], [1.006, 13.084, 21.652], [1.835, 10.561, 21.62], [2.631, 8.153, 21.589], [-3.103, 17.132, 21.558], [-2.226, 14.712, 21.592], [-1.445, 12.279, 21.616], [-0.654, 9.78, 21.62], [-4.776, 13.905, 21.591], [-3.909, 11.431, 21.705], [4.252, 15.5, 23.343], [5.068, 13.052, 23.343], [0.987, 17.132, 23.343], [1.803, 14.684, 23.343], [2.62, 12.236, 23.343], [3.436, 9.787, 23.343], [-2.277, 18.765, 23.343], [-1.461, 16.316, 23.343], [-0.645, 13.868, 23.343], [0.171, 11.419, 23.343], [0.987, 8.971, 23.343], [6.7, 16.316, 23.343], [-3.91, 15.5, 23.343], [-3.094, 13.052, 23.343], [-2.277, 10.603, 23.343], [3.436, 17.949, 23.343], [-5.542, 12.236, 23.343], [0.171, 19.581, 23.343], [5.068, 17.133, 25.123], [5.884, 14.684, 25.123], [1.803, 18.765, 25.123], [2.62, 16.316, 25.123], [3.436, 13.868, 25.123], [4.252, 11.42, 25.123], [-1.461, 20.397, 25.123], [-0.645, 17.949, 25.123], [0.171, 15.5, 25.123], [0.987, 13.052, 25.123], [1.803, 10.603, 25.123], [2.62, 8.155, 25.123], [-3.094, 17.133, 25.123], [-2.277, 14.684, 25.123], [-1.461, 12.236, 25.123], [-0.645, 9.787, 25.123], [-4.726, 13.868, 25.123], [-3.91, 11.42, 25.123]]}, "notes_on_the_results": {"warnings": ["The film wasn't laid on the reconstruction whose surface energy is given, but on a costlier one. On the lower one its height, its structure and any barrier could differ a good deal."], "why_null": "Values of work_of_adhesion_J_per_m2, work_to_part_J_per_m2, work_to_part_before_sides_relax_J_per_m2, work_to_part_by_PET_MAD_J_per_m2, given_back_as_sides_relax_J_per_m2 and contact_angle_degrees that aren't known to be sound are left out."}, "run_times": ["search of a film's placings with PET-MAD (192 atoms): 311 s on 16 vCPUs (AMD EPYC).", "r²SCAN+rVV10 relaxation of a slab, 7 runs (72 to 192 atoms): 54 to 2,495 s each on 16 vCPUs (AMD EPYC, Intel Xeon).", "r²SCAN+rVV10 levels of a slab (192 atoms): 235 s on 16 vCPUs (AMD EPYC)."]}